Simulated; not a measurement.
{"formula": "Pd3Au4Zn", "space_group": "C2/m", "property": "relaxed structure and formation energy", "method": {"name": "r²SCAN", "program": "dft", "known_error": "On alloys and other crystals with few anions or none in our tests, it missed measured formation enthalpies by 0.05 eV per atom and volumes by 1.5% on average. Its competing phases and elements may have used any of our builds. Put on one zero, their energies agreed within 0.13 meV per atom in nine of ten, but about one magnetic run in fifty ended in another state."}, "notes": ["A learned potential took the relaxation's first steps, and DFT finished it. No distortion of lower symmetry was looked for, except any that an order of spins or orbitals brings, so the crystal may be unstable against one.", "The values with spin–orbit coupling rest on a further run, with no atom moved. All the others leave it out.", "The hull is built from a list of measured and predicted phases of these elements, in the same method. Most of those were relaxed by a learned potential and then loosely by DFT, which in a few left the potential's cell as it was.", "In our tests the cohesive energies of 22 transition metals missed by 0.4 eV per atom on average, and a compound carries its elements' errors in proportion.", "The states at the Fermi level are averaged over about 0.1 eV.", "A label such as Pd1 counts that element's sites, in the structure's order.", "The formation energy is relative to fcc Pd (ferromagnetic in r²SCAN, unlike the real metal; the moments lower that metal by about 10 meV per Pd atom), fcc Au and hcp Zn.", "Our list of phases has no other structure of this formula, so none was compared."], "structure": {"cell": {"a": 18.16, "b": 2.911, "c": 4.869, "beta": 94.14}, "sites": [["Pd", "2a", 0, 0, 0], ["Pd", "4i", 0.2505, 0, 0.7485], ["Au", "4i", 0.1219, 0, 0.3804], ["Au", "4i", 0.375, 0, 0.1234], ["Zn", "2d", 0, 0.5, 0.5]], "relaxed_in": "r²SCAN", "before_relaxation": {"source": "a calculated one from the Alexandria database", "space_group": "C2/m", "cell": {"a": 18.43, "b": 2.937, "c": 4.901, "beta": 93.89}, "sites": [["Pd", "2a", 0, 0, 0], ["Pd", "4i", 0.2504, 0, 0.7488], ["Au", "4i", 0.1223, 0, 0.3789], ["Au", "4i", 0.3748, 0, 0.1244], ["Zn", "2d", 0, 0.5, 0.5]]}}, "values": {"formation_energy_eV_per_atom": -0.163, "energy_above_hull_meV_per_atom": 85, "cohesive_energy_eV_per_atom": 3.6, "band_gap_eV": 0.0, "states_at_fermi_level_per_eV_per_atom": 0.36, "unenhanced_sommerfeld_coefficient_mJ_per_K2_per_mol_of_atoms": 0.84, "density_g_per_cm3": 15.17, "volume_Å3_per_atom": 16.04, "magnetic_order": "none", "formation_energy_with_spin_orbit_eV_per_atom": -0.172, "band_gap_with_spin_orbit_eV": 0.0, "states_at_fermi_level_with_spin_orbit_per_eV_per_atom": 0.37, "dimensions_of_bonding": 3, "is_polar": false, "nearest_neighbours_Å": {"Au–Zn": 2.75, "Pd–Au": 2.78}, "neighbours": {"Pd1": "6 Au (2 at 2.78 and 4 at 2.80 Å), 4 Zn at 2.84 Å and 2 Pd at 2.91 Å [cuboctahedron]", "Pd2": "6 Au at 2.80 to 2.85 Å and 6 Pd (2 at 2.82, 2 at 2.85 and 2 at 2.91 Å) [cuboctahedron]", "Au1": "2 Zn at 2.75 Å, 4 Pd (1 at 2.78, 1 at 2.84 and 2 at 2.85 Å) and 6 Au (2 at 2.82, 2 at 2.86 and 2 at 2.91 Å) [cuboctahedron]", "Au2": "5 Pd (3 at 2.80 and 2 at 2.81 Å), 1 Zn at 2.81 Å and 6 Au (2 at 2.82, 2 at 2.86 and 2 at 2.91 Å) [cuboctahedron]", "Zn": "6 Au (4 at 2.75 and 2 at 2.81 Å), 4 Pd at 2.84 Å and 2 Zn at 2.91 Å [cuboctahedron]"}, "lowest_mixture_of_other_formulas": [{"formula": "Pd2AuZn", "space_group": "P4/mmm", "share_of_atoms": 0.5, "formation_energy_eV_per_atom": -0.401, "structure_is_from": "Alexandria"}, {"formula": "PdAu3", "space_group": "P4/mmm", "share_of_atoms": 0.5, "formation_energy_eV_per_atom": -0.094, "structure_is_by_analogy": true}], "energy_above_that_mixture_meV_per_atom": 85}, "notes_on_the_results": {"notes": ["No lower state came from starting with parallel or opposed spins."]}, "run_times": {"relaxation_and_ground_state": ["The learned potential PET-MAD, first guess at the structure, which DFT may not use (8 atoms): 13 s on 4 vCPUs (AMD EPYC).", "r²SCAN single point, 8 runs (8 atoms): from 11 s (64 k-points, spin-polarised) to 93 s (288 k-points, spin-polarised, light settings) on 4 vCPUs, summing to 5.1 min.", "r²SCAN single point, 5 runs: from 10 s to 34 s (both of those: 16 atoms, 144 k-points, spin-polarised, light settings) on 16 vCPUs, summing to 88 s.", "r²SCAN relaxation, 2 runs (8 atoms): 8 s (320 k-points, 6 steps) and 14 s (720 k-points, 5 steps) on 16 vCPUs (AMD EPYC).", "r²SCAN single point with band energies (8 atoms, 360 k-points, bands at 477 k-points): 8 s on 16 vCPUs (AMD EPYC).", "r²SCAN single point with density of states (8 atoms, 200 k-points, 1,600-point k-mesh for the density of states): 12 s on 16 vCPUs (Intel Xeon).", "r²SCAN+SOC single point with density of states (8 atoms, 200 k-points, 1,600-point k-mesh for the density of states): 52 s on 16 vCPUs (Intel Xeon).", "Together these used 70 vCPU-minutes."]}}